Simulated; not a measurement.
{"material": "P6₃/mmc Zr(10-10) on Pbcn W₂C(010)", "family": "joints between two conductors", "design": {"substrate": "W2C", "film": "Zr", "fit": 1}, "method": "One abrupt interface between two stoichiometric slabs in vacuum, at 0 K, with the film strained to the substrate. Indices are on the axes of each space group's standard setting. Each crystal was relaxed beforehand in r²SCAN+rVV10 in VASP. The learned potential PET-MAD ranked its faces and endings, and with D3 chose the arrangement, and but for magnetic metals and some other magnets set the film's thinning and inner displacements and each slab's far face, which DFT holds as they are. r²SCAN+rVV10 in our DFT code (PAW, 480 eV, dipole correction) relaxed up to 6 Å on each side of the interface, and the same atoms of each slab alone, for up to three pairs of endings. The values are those of the pair with the highest work of separation less the cost of its two cuts, which is the potential's less what the bare slabs gain in DFT.", "check_against_measurements": {"summary": "The works were compared with published values for 30 pairs. The 6 pairs of solid elements, whose values rest on estimated surface energies, were 0.27 J/m² off (root mean square), but the 24 of a metal on a carbide, nitride or boride, mostly measured as liquid drops and then raised by 28% (the median by which the solid metals' calculated surface energies exceed their liquids' measured surface tensions), were 1.3 J/m² too high on average, and their differences hardly beat predicting none (1.15 against 1.26 J/m²). The work functions of 41 faces, nearly all of elements, were 0.31 eV off, and 0.11 eV too low on average. Works between other compounds, and the distance, are unchecked. About a fifth of the library was added after this comparison: most of its magnets, ordered alloys and semimetals, every crystal of over 24 atoms, and those with Pr, Nd or a noble gas.", "properties": {"work of separation": {"bar": "missed, with an error in a change of 1.18 J/m², against a bar of 0.45 and 1.44 for predicting no change", "least_change_taken_as_resolved": "1.45 J/m²"}, "contact potential": {"bar": "missed, with an error in a change of 0.41 eV, against a bar of 0.30 and 0.82 for predicting no change", "least_change_taken_as_resolved": "0.45 eV"}}}, "warnings": ["Nothing tests how far the two crystals would react in time, or whether this interface could be grown. Other faces, endings or oxygen contents can give very different values."], "substrate": {"formula": "W2C", "space_group": "Pbcn", "lattice_lengths_A": [4.705, 6.063, 5.194], "face": "(010)", "cells_in_the_ending": 1, "outer_planes_before_relaxing": "W₂C, W₂C at 1.6 Å", "on_the_relaxed_bare_face": "each element's outermost atom lies at a depth of 0.0 Å for C and 0.3 Å for W", "bare_work_function_eV": 4.73}, "film": {"formula": "Zr", "space_group": "P6_3/mmc", "lattice_lengths_A": [3.236, 3.236, 5.14], "face": "(10-10)", "cells_in_the_ending": 1, "outer_planes_before_relaxing": "Zr, Zr at 0.9 Å, Zr at 2.8 Å", "note": "The lattice lengths are the unstrained crystal's, and the bare levels the strained film's.", "bare_work_function_eV": 3.76}, "fit": "3 cells of Zr(10-10) on 2 of W₂C(010), with [0001] along [001], in 48.9 Å² and 78 atoms; the film is strained by +1.1% and −3.1% in the plane and +1.1% along its normal", "values": {"work_of_separation_J_per_m2": 5.4, "shortest_distance_across_A": 2.12, "contact_potential_eV": -0.97}, "standard_errors": {"work_of_separation_J_per_m2": 0.14, "contact_potential_eV": 0.15, "shortest_distance_across_A": 0.01}, "definitions": {"work_of_separation_J_per_m2": "The energy to part the interface into two relaxed slabs, with the film still strained.", "shortest_distance_across_A": "The shortest distance between an atom of the substrate and one of the film.", "contact_potential_eV": "The film's work function less the substrate's, on the bare faces that join.", "standard_errors": "Rough allowances for tied endings, a field in a slab, charge in r²SCAN's bands or a semimetal's gap on the k-mesh. They aren't statistical, and leave out the method's own error."}, "search": ["the learned potential PET-MAD, with D3's dispersion, relaxed 32 placings of 2 pairs of endings, and has a work of separation of 5.67 J/m² for this one", "W₂C ends, before relaxing and in one cell of its face, in W₂C, W₂C at 1.6 Å", "Zr ends, before relaxing and in one cell of its face, in Zr, Zr at 0.9 Å, Zr at 2.8 Å"], "other_endings": ["in the same DFT with W₂C ending in W₂C, W₂C at 1.5 Å, which ranks 0.28 J/m² behind: contact potential −0.66 eV and work of separation 5.13 J/m², with a bare work function of 4.43 eV for W₂C and Zr–C nearest across (its joined cell's furthest atom, of Zr, moved 0.92 Å)", "another pair of endings ties with the first, in this ranking or in the potential's alone, so its values could have come first"], "bonding": "shortest distance across 2.12 Å (Zr–C, the film's atom first); contacts within 1.17 times their covalent radii and 0.7 Å of both atoms' shortest: Zr–C 8.2 per nm² at 2.12–2.76 Å, Zr–W 20.5 per nm² at 2.76–3.37 Å", "structure": {"cell_A": [[0.0, 5.194, 0.0], [-9.41, 0.0, 0.0], [0.0, 0.0, 38.4]], "symbols": "C W W W W C C W W W W C C W W W W C C W W W W C C W W W W C C W W W W C C W W W W C C W W W W C Zr Zr Zr Zr Zr Zr Zr Zr Zr Zr Zr Zr Zr Zr Zr Zr Zr Zr Zr Zr Zr Zr Zr Zr Zr Zr Zr Zr Zr Zr", "substrate_atoms": 48, "positions_from_the_learned_potential_A": [[-2.36, 3.9, 6.91], [-3.34, 2.19, 7.2], [-1.36, 0.4, 7.2], [-3.51, 4.77, 8.55], [-1.19, 3.01, 8.55], [-4.71, 1.29, 8.54], [-4.7, 3.89, 10.06], [-1.2, 0.43, 10.07], [-3.5, 2.17, 10.07], [-1.14, 3.02, 11.58], [-3.57, 4.77, 11.58], [-2.35, 1.3, 11.61], [-2.38, 3.9, 13.07], [-3.58, 2.17, 13.11], [-1.15, 0.41, 13.06], [-3.52, 4.76, 14.66], [-1.22, 3.02, 14.58], [-4.71, 1.31, 14.67], [-4.68, 3.93, 16.23], [-1.2, 0.42, 16.03], [-3.48, 2.17, 16.15], [-1.21, 3.11, 17.61], [-3.33, 4.62, 17.72], [-2.22, 1.25, 17.62], [-7.06, 3.9, 6.91], [-8.04, 2.19, 7.2], [-6.07, 0.4, 7.2], [-8.22, 4.77, 8.55], [-5.9, 3.01, 8.55], [-0.0, 1.29, 8.54], [-0.0, 3.89, 10.06], [-5.91, 0.43, 10.07], [-8.21, 2.17, 10.07], [-5.84, 3.02, 11.58], [-8.27, 4.77, 11.58], [-7.06, 1.3, 11.61], [-7.01, 3.89, 13.08], [-8.25, 2.19, 13.07], [-5.84, 0.44, 13.13], [-8.22, 4.78, 14.52], [-5.9, 3.05, 14.68], [-0.0, 1.31, 14.57], [-0.02, 3.87, 16.03], [-5.8, 0.53, 16.3], [-8.2, 2.18, 16.06], [-5.97, 3.11, 17.68], [-8.11, 4.79, 17.31], [-7.34, 1.5, 17.78], [-8.21, 3.68, 31.49], [-6.64, 1.08, 30.5], [-6.63, 3.68, 28.76], [-5.06, 1.08, 27.75], [-8.2, 3.68, 25.95], [-6.63, 1.08, 24.93], [-6.72, 3.7, 23.0], [-5.07, 1.12, 22.24], [-8.19, 3.22, 19.76], [-6.41, 0.57, 19.45], [-1.93, 3.68, 31.49], [-0.36, 1.08, 30.5], [-0.36, 3.68, 28.76], [-8.2, 1.08, 27.75], [-1.92, 3.68, 25.95], [-0.35, 1.08, 24.93], [-0.36, 3.67, 23.12], [-8.29, 0.97, 21.97], [-1.84, 3.74, 20.45], [-0.53, 0.74, 19.09], [-5.07, 3.68, 31.49], [-3.5, 1.08, 30.5], [-3.5, 3.68, 28.76], [-1.93, 1.08, 27.75], [-5.06, 3.68, 25.95], [-3.49, 1.08, 24.93], [-3.51, 3.68, 23.2], [-1.98, 1.11, 22.1], [-4.94, 3.74, 20.46], [-3.59, 1.71, 19.24]], "relaxed_positions_A": [[-2.36, 3.9, 6.91], [-3.34, 2.19, 7.2], [-1.36, 0.4, 7.2], [-3.51, 4.77, 8.55], [-1.19, 3.01, 8.55], [-4.71, 1.29, 8.54], [-4.7, 3.89, 10.06], [-1.2, 0.43, 10.07], [-3.5, 2.17, 10.07], [-1.14, 3.02, 11.58], [-3.57, 4.77, 11.58], [-2.35, 1.3, 11.61], [-2.38, 3.9, 13.07], [-3.56, 2.17, 13.11], [-1.15, 0.41, 13.07], [-3.51, 4.77, 14.66], [-1.22, 3.01, 14.59], [-4.71, 1.32, 14.66], [-4.7, 3.92, 16.22], [-1.22, 0.4, 16.06], [-3.48, 2.17, 16.16], [-1.21, 3.1, 17.65], [-3.36, 4.62, 17.73], [-2.23, 1.25, 17.64], [-7.06, 3.9, 6.91], [-8.04, 2.19, 7.2], [-6.07, 0.4, 7.2], [-8.22, 4.77, 8.55], [-5.9, 3.01, 8.55], [-0.0, 1.29, 8.54], [-0.0, 3.89, 10.06], [-5.91, 0.43, 10.07], [-8.21, 2.17, 10.07], [-5.84, 3.02, 11.58], [-8.27, 4.77, 11.58], [-7.06, 1.3, 11.61], [-7.02, 3.89, 13.07], [-8.25, 2.18, 13.09], [-5.86, 0.44, 13.12], [-8.21, 4.78, 14.54], [-5.9, 3.04, 14.67], [-0.01, 1.3, 14.59], [-0.04, 3.87, 16.05], [-5.82, 0.53, 16.28], [-8.21, 2.19, 16.08], [-5.96, 3.11, 17.69], [-8.08, 4.74, 17.32], [-7.32, 1.48, 17.78], [-8.21, 3.63, 31.55], [-6.64, 1.04, 30.56], [-6.63, 3.64, 28.83], [-5.06, 1.04, 27.81], [-8.2, 3.63, 26.01], [-6.63, 1.04, 25.0], [-6.68, 3.63, 23.09], [-5.06, 1.05, 22.3], [-8.21, 3.16, 19.78], [-6.46, 0.55, 19.48], [-1.94, 3.63, 31.55], [-0.36, 1.04, 30.56], [-0.36, 3.64, 28.83], [-8.2, 1.04, 27.81], [-1.92, 3.63, 26.01], [-0.35, 1.04, 25.0], [-0.36, 3.6, 23.17], [-8.27, 0.89, 22.05], [-1.89, 3.75, 20.48], [-0.53, 0.7, 19.13], [-5.07, 3.63, 31.55], [-3.5, 1.04, 30.56], [-3.5, 3.64, 28.83], [-1.93, 1.04, 27.81], [-5.06, 3.63, 26.01], [-3.49, 1.04, 25.0], [-3.49, 3.63, 23.26], [-1.96, 1.09, 22.17], [-4.99, 3.69, 20.53], [-3.62, 1.71, 19.25]], "largest_force_eV_per_A": 0.044}, "run_times": ["structure search with the learned potential PET-MAD and D3 (78 atoms): 167 s on 16 vCPUs (AMD EPYC).", "r²SCAN+rVV10 relaxation of a slab in our DFT code, 5 runs (30 to 78 atoms): 27 to 199 s each on 16 vCPUs (AMD EPYC, Intel Xeon).", "r²SCAN+rVV10 single point of a slab in our DFT code, 5 runs (30 to 78 atoms): 31 to 159 s each on 16 vCPUs (AMD EPYC)."]}